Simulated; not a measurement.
{"formula": "Y4HfIr5", "space_group": "P4/mmm", "property": "electric field gradients and quadrupole couplings", "method": {"name": "r²SCAN", "program": "dft", "known_error": "These runs use's own PAW data, which differ from the ground state's."}, "notes": ["The gradients are for atoms at rest. Vzz is the tensor's principal value of largest size. A coupling is the size of eQVzz/h, for the isotope's tabulated quadrupole moment Q (Stone, IAEA, INDC(NDS)-0833, 2021). A site's number counts its element's sites in the structure's order.", "Spin–orbit coupling is left out, which can move the gradients at and beside Hf and Ir. In our tests it moved some heavy elements' by next to nothing, and Bi's in Bi₂Se₃ by over half."], "caution": "Some of these results are doubtful; see the notes after them.", "structure": {"cell": {"a": 3.312, "c": 17.715}, "sites": [["Y", "2g", 0, 0, 0.1971], ["Y", "2g", 0, 0, 0.399], ["Hf", "1a", 0, 0, 0], ["Ir", "1d", 0.5, 0.5, 0.5], ["Ir", "2h", 0.5, 0.5, 0.0863], ["Ir", "2h", 0.5, 0.5, 0.2959]], "relaxed_in": "r²SCAN", "starting_structure": "a calculated one from the Alexandria database"}, "values": {"sites": {"Y1": {"Vzz_1e21_V_per_m2": -3.7, "asymmetry": 0.0}, "Y2": {"Vzz_1e21_V_per_m2": -4.6, "asymmetry": 0.0}, "Hf": {"Vzz_1e21_V_per_m2": 2.02, "asymmetry": 0.0, "isotope": "177Hf", "quadrupole_coupling_size_MHz": 165, "highest_NQR_line_MHz": 35.3}, "Ir1": {"Vzz_1e21_V_per_m2": 12.8, "asymmetry": 0.0, "Vzz_axis": "along c", "isotope": "191Ir", "quadrupole_coupling_size_MHz": 252, "highest_NQR_line_MHz": 126}, "Ir2": {"Vzz_1e21_V_per_m2": -5.89, "asymmetry": 0.0, "Vzz_axis": "along c (towards a neighbouring Ir)", "isotope": "191Ir", "quadrupole_coupling_size_MHz": 116, "highest_NQR_line_MHz": 58.1}, "Ir3": {"Vzz_1e21_V_per_m2": 12.2, "asymmetry": 0.0, "Vzz_axis": "along c", "isotope": "191Ir", "quadrupole_coupling_size_MHz": 240, "highest_NQR_line_MHz": 120}}}, "ground_state": {"method": "r²SCAN", "program": "dft", "energy_above_hull_meV_per_atom": 3, "magnetic_order": "none"}, "notes_on_the_results": {"notes": ["At Ir2, a coarser mesh of k-points changes the gradient by 5%.", "By Löwdin's projections in the DFT code, Ir1's d orbitals hold 8.14 electrons, and dxy + dx²−y² − (dxz + dyz)/2 − dz² is −0.08, with z along the axis of Vzz; Ir2's d orbitals hold 8.09 electrons, and dxy + dx²−y² − (dxz + dyz)/2 − dz² is −0.07, with z along the axis of Vzz; Ir3's d orbitals hold 8.13 electrons, and dxy + dx²−y² − (dxz + dyz)/2 − dz² is −0.08, with z along the axis of Vzz. These counts move charge from anions to cations, so they compare only between sites with like neighbours, and to about 0.03 electron. A positive imbalance makes Vzz more positive, but uneven p orbitals, which aren't counted, often outweigh it.", "The gradient at Ir1, Ir2 and Ir3 is less sure than the known error says.", "At Y1, Y2 and Hf, a coarser mesh of k-points may change the gradient by up to a quarter, or by 0.04 × 10²¹ V/m² where it is small."]}, "run_times": {"this_property": ["r²SCAN single point with electric field gradients (10 atoms, 2,028 k-points): 2.7 min on 4 vCPUs (Intel Xeon).", "r²SCAN single point with electric field gradients on a coarser k-mesh as a check (10 atoms, 968 k-points): 2.2 min on 4 vCPUs (Intel Xeon).", "r²SCAN single point (10 atoms, 484 k-points): 24 s on 4 vCPUs (AMD EPYC).", "Together these used 21 vCPU-minutes."]}}